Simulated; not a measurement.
{"formula": "PuSbOSe2", "space_group": "P4/nmm", "property": "magnetic ground state among collinear orders", "method": {"name": "r²SCAN+rVV10", "program": "dft", "known_error": "On compounds of Ce, Yb and the actinides in our tests, it told rightly whether a magnet has a net moment or is an antiferromagnet in 29 of 41, and gave moments to 30 of 43 that have no magnetic order."}, "notes": ["The moments are spins alone, and a site's is that within a sphere whose radius is about 0.4 of its atom's shortest bond.", "A label such as Se2 counts that element's sites, in the structure's order.", "The values with spin–orbit coupling rest on a further run, with no atom moved and the spins started along c. All the others leave it out. A small change in an actinide's spin doesn't show that the coupling matters little.", "The polarisation is averaged over about 0.1 eV.", "A partly filled 5f shell has several states in r²SCAN, and a calculation can end in one that is up to 0.1 eV per atom above the lowest, with another gap and another ranking of the magnetic orders.", "The moments on plutonium are the spins alone, without the orbital moment, which opposes the spin and is usually as large or larger. The real moments on plutonium, and their order, may be quite different, or they may vanish. With five 5f electrons plutonium's real moment is about 1 μB at most, and with six it is zero, so a larger spin here doesn't mean a larger real moment.", "r²SCAN puts the filled 5f levels of plutonium too high and the empty ones too low, which can close a gap, and then makes its magnetic order and spin polarisation unreliable.", "r²SCAN+rVV10 can give a metal moments that are too large, or that the real one lacks, and can choose the wrong order."], "caution": "Some of these results are doubtful; see the notes after them.", "values": {"magnetic_order": "ferromagnetic", "kind_of_order_is_decided_in_this_method": false, "net_moment_μB_per_formula_unit": 4.83, "magnetisation_T": 0.5, "site_moments_μB": {"Pu": 4.25, "Sb": 0.03, "O": -0.05, "Se2": -0.04}, "spin_polarisation_at_fermi_level_percent": 69, "with_spin_orbit": {"sizes_of_spin_moments_μB": {"Pu": 4.06}, "net_spin_moment_μB_per_formula_unit": 4.62}, "without_it_on_the_same_k_points": {"sizes_of_spin_moments_μB": {"Pu": 4.25}, "net_spin_moment_μB_per_formula_unit": 4.84}, "list_of_orders_from_another_structure_or_filling": [{"order": "spins opposed in 1/4 of the Pu–Pu pairs at 3.73 Å, half at 4.01 Å and 1/4 at 11.80 Å", "energy_meV_per_magnetic_atom": -156}, {"order": "spins opposed in half of the Pu–Pu pairs at 3.73 Å, half at 4.01 Å and half at 11.80 Å", "energy_meV_per_magnetic_atom": -147}, {"order": "spins opposed in half of the Pu–Pu pairs at 3.73 Å, all at 4.01 Å and half at 11.80 Å", "energy_meV_per_magnetic_atom": -48}, {"order": "spins opposed in none of the Pu–Pu pairs at 3.73 Å, none at 4.01 Å and all at 11.80 Å", "energy_meV_per_magnetic_atom": -1.7}, {"order": "parallel spins", "energy_meV_per_magnetic_atom": 0}, {"order": "spins opposed in all of the Pu–Pu pairs at 3.73 Å, none at 4.01 Å and all at 11.80 Å", "energy_meV_per_magnetic_atom": 99}]}, "structure": {"origin_choice": 2, "cell": {"a": 4.009, "c": 13.883}, "sites": [["Pu", "2c", 0.25, 0.25, 0.0876], ["Sb", "2c", 0.25, 0.25, 0.6253], ["O", "2a", 0.75, 0.25, 0], ["Se", "2c", 0.25, 0.25, 0.3854], ["Se", "2c", 0.25, 0.25, 0.8129]], "relaxed_in": "r²SCAN+rVV10", "starting_structure": "a calculated one from the Alexandria database"}, "ground_state": {"method": "r²SCAN+rVV10", "program": "dft", "energy_above_hull_meV_per_atom": 6}, "notes_on_the_results": {"notes": ["By their coarse meshes of k-points, the list's energies can be several meV off.", "The magnetic order is undecided, since an order that lay near or below parallel spins in rougher runs has no final run on this structure. The values are for the lowest that has one.", "This is the lowest state found from 11 collinear starts. The list's distances and energies, per Pu, are from rougher runs with fewer k-points, on the structure to which parallel spins first relaxed. With the two compared states relaxed and with the full k-points, the best other state lies 6.4 meV per Pu higher. The list leaves out further states, from +140 up.", "Parallel spins gain 165 meV per Pu on leaving the crystal's symmetry, under which the electrons share a degenerate level's orbitals equally. That comes from filling some of those orbitals rather than others, together with the distortion, and mostly from the filling if the atoms hardly move.", "Spin–orbit coupling, which the search of orders leaves out, splits an f shell's levels by itself, so the real crystal may gain nothing by distorting.", "Another order, which lay 48 meV per Pu below parallel spins in the rougher runs, has no final run on this state's structure. So their lead may be smaller.", "The list is from before parallel spins gained 165 meV per Pu, so its differences hold much of that gain, and aren't couplings of the spins."]}}